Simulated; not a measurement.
{"material": "amorphous Sc₀.₆Y₀.₄O₁.₅ on monolayer MoS₂", "family": "amorphous insulators on monolayer channels", "design": {"channel": "MoS2", "host": "Sc", "guest": "Y", "share": 0.4, "nitrogen": 0}, "what": "one periodic stack of amorphous Sc₀.₆Y₀.₄O₁.₅ and monolayer MoS₂, with two interfaces", "formula": "Mo12Sc28Y18H8O73S24", "method": "A stack is periodic, with one perfect trigonal prismatic sheet of 12 formula units between the two faces of a film of the insulator. The film was melted and quenched alone by the learned potential PET-MAD, with every mass set to 25 u, and four hydrogens on each face, which extra anions balance (two H₂O in an oxide). Restraints kept it within 21 Å, the anions apart, and each hydrogen on an anion near its face. That potential, with D3's dispersion, laid the sheet on the film and set the stack's height. Then r²SCAN+rVV10 relaxed its atoms for up to about eight steps at Γ, and r²SCAN at one other k-point lined up the sheet and the film's middle by the potentials at their atoms. The insulator's edges are medians over 6 cells of the glass alone, which PET-MAD quenched and r²SCAN relaxed. They are from PBE0 with 1/ε∞ of exact exchange, in one snapshot of PET-MAD's zero-point and 300 K vibrations. The sheet is cut from the 2H crystal, as r²SCAN+rVV10 relaxes that. Its edges are the free sheet's in HSE06, each moved as spin–orbit coupling moves r²SCAN's. The code is our DFT code, but for the crystal, the spin–orbit shifts and the glass's ε∞, which are VASP's.", "check_against_measurements": {"summary": "This method failed its check, against 20 barriers for holes by photoemission on MoS₂ and WS₂ of one or more layers. A change of insulator was 1.31 eV off (root mean square), where 0.5 was allowed and predicting no change gives 1.28. The values were 1.0 eV off, and the worst, one each of TiO₂ and ZnO, 2.5 eV. Three changes of channel on silica were 0.95 eV off, against 0.57. Six conduction edges by internal photoemission were from 0.4 eV too low to 1.4 eV too high. These figures are from before hydrogen was tethered to the anions in the melt. The channel's gap, which the barrier for electrons subtracts, is unchecked, as are the density, the permittivity and the bonds.", "properties": {}}, "caveats": ["The barriers rest on the dipoles of the film's faces, which the potential and the assumed amount of hydrogen set, and the standard errors leave that out. The potential feels no long-range field, and nothing keeps a film unpolarised. So a stack's barriers are for the film's middle, between faces whose own can differ by 2 eV. An insulator that is grown on a sheet may meet it quite differently, and its screening of the sheet's gap isn't included.", "A stack has a gap if r²SCAN gives it over 0.3 eV at its one k-point. The others are averaged in, and the mean is unsound if they are the majority.", "By our own rule, a cell is partly crystallised if its cations' strongest Bragg peak is over half a perfect crystal's. Glassy ones have 0.15 to 0.4 of it, and some lie between.", "The hybrid's gaps of these glasses can miss those of real films by about 2 eV either way. Silica's is 9.9 eV against a measured 8.9 (Afanas'ev and Stesmans, 2000).", "The quick quench leaves defects in some films, such as molecules of water, or silicon with under four anions."], "this_stack": {"electron_barrier_ev": 2.809, "hole_barrier_ev": 0.913, "r2scan_gap_at_one_k_point_ev": 1.494}, "mean_of_all_stacks": {"electron_barrier_ev": 3.191, "hole_barrier_ev": 0.532, "percent_with_a_gap": 100.0}, "partly_crystallised": false, "strongest_bragg_peak_of_the_cations": 0.387, "closest_pair_across_without_hydrogen": {"atoms": "S–O", "angstrom": 2.84}, "hydrogens_on_no_anion": 0, "oxygens_with_two_or_more_hydrogens": 0, "quench_ps": 14.7, "structure_from_learned_potential": {"lattice_angstrom": [[11.0, 0.0, 0.0], [-5.5, 9.526, 0.0], [0.0, 0.0, 23.645]], "sites_fractional": [["Mo", 0.1655, 0.681, 0.068], ["S", 0.8312, 0.349, 0.0024], ["S", 0.8322, 0.3486, 0.134], ["Mo", 0.3315, 0.0148, 0.0679], ["S", 0.9995, 0.681, 0.0018], ["S", 0.0012, 0.6835, 0.1336], ["Mo", 0.1649, 0.1821, 0.0675], ["S", 0.8326, 0.8484, 0.0023], ["S", 0.8339, 0.849, 0.1338], ["Mo", 0.3312, 0.514, 0.0688], ["S", 0.9993, 0.1821, 0.0018], ["S", 0.9987, 0.1819, 0.1335], ["Mo", 0.4972, 0.8452, 0.0687], ["S", 0.166, 0.5144, 0.0023], ["S", 0.1647, 0.5151, 0.134], ["Mo", 0.4994, 0.3488, 0.0692], ["S", 0.1665, 0.0165, 0.0014], ["S", 0.1641, 0.0165, 0.1324], ["Mo", 0.6658, 0.6819, 0.0682], ["S", 0.3334, 0.3485, 0.0031], ["S", 0.3288, 0.3466, 0.1341], ["Mo", 0.8333, 0.0149, 0.068], ["S", 0.4966, 0.679, 0.003], ["S", 0.4989, 0.6803, 0.1346], ["Mo", 0.6656, 0.1821, 0.0684], ["S", 0.3324, 0.8479, 0.0023], ["S", 0.3319, 0.8484, 0.1336], ["Mo", 0.8344, 0.5164, 0.0683], ["S", 0.4987, 0.1831, 0.0029], ["S", 0.4978, 0.1784, 0.134], ["Mo", 0.9996, 0.8481, 0.0674], ["S", 0.6661, 0.5147, 0.003], ["S", 0.6709, 0.5198, 0.1336], ["Mo", 0.9985, 0.3484, 0.0679], ["S", 0.6634, 0.0128, 0.0037], ["S", 0.6661, 0.0144, 0.1334], ["Sc", 0.9486, 0.3122, 0.7298], ["O", 0.9545, 0.2299, 0.6547], ["O", 0.0925, 0.7513, 0.7677], ["Y", 0.2243, 0.9171, 0.7049], ["Y", 0.6994, 0.2147, 0.8245], ["O", 0.0109, 0.4664, 0.4226], ["Sc", 0.2258, 0.2567, 0.7736], ["Sc", 0.3058, 0.2037, 0.6138], ["O", 0.52, 0.3654, 0.2386], ["O", 0.4189, 0.0821, 0.3262], ["Y", 0.6485, 0.8376, 0.5801], ["O", 0.3181, 0.2677, 0.6957], ["Sc", 0.3712, 0.2178, 0.8796], ["O", 0.5802, 0.4914, 0.7042], ["O", 0.9051, 0.1374, 0.4868], ["O", 0.8535, 0.6945, 0.669], ["Sc", 0.2764, 0.4617, 0.5578], ["O", 0.7128, 0.4051, 0.7813], ["O", 0.1707, 0.2268, 0.5536], ["O", 0.2395, 0.7511, 0.4369], ["O", 0.5203, 0.9042, 0.392], ["O", 0.0361, 0.502, 0.3033], ["O", 0.2476, 0.5333, 0.6362], ["O", 0.6017, 0.9404, 0.5009], ["Y", 0.5304, 0.2651, 0.3884], ["O", 0.2601, 0.4511, 0.7509], ["O", 0.0739, 0.9178, 0.5048], ["O", 0.5384, 0.2419, 0.6455], ["O", 0.7621, 0.2056, 0.5632], ["O", 0.8738, 0.9699, 0.6011], ["O", 0.3555, 0.6095, 0.3666], ["O", 0.8935, 0.9702, 0.8516], ["O", 0.8042, 0.5918, 0.4432], ["O", 0.4208, 0.4245, 0.5991], ["Y", 0.0454, 0.5373, 0.6203], ["Sc", 0.7084, 0.5284, 0.2761], ["Y", 0.3151, 0.181, 0.2755], ["O", 0.7531, 0.9172, 0.7319], ["O", 0.7105, 0.3977, 0.332], ["Y", 0.2203, 0.622, 0.7717], ["O", 0.1839, 0.2265, 0.86], ["O", 0.8189, 0.1799, 0.8932], ["O", 0.4124, 0.6914, 0.5533], ["O", 0.8188, 0.6981, 0.7869], ["Y", 0.6673, 0.4844, 0.6193], ["O", 0.2748, 0.4748, 0.4693], ["O", 0.5407, 0.7034, 0.6584], ["Y", 0.6044, 0.5214, 0.8301], ["Sc", 0.1796, 0.6135, 0.3666], ["O", 0.3561, 0.1139, 0.5539], ["Y", 0.5444, 0.1297, 0.5228], ["Y", 0.0336, 0.7321, 0.4614], ["O", 0.2353, 0.9854, 0.8629], ["O", 0.9691, 0.3686, 0.8217], ["O", 0.0506, 0.3966, 0.5443], ["O", 0.3028, 0.7416, 0.8527], ["Sc", 0.3701, 0.7527, 0.6352], ["Sc", 0.6927, 0.8559, 0.8234], ["O", 0.0921, 0.05, 0.3031], ["Sc", 0.2321, 0.1148, 0.4917], ["O", 0.3959, 0.7397, 0.2549], ["Y", 0.4293, 0.7278, 0.4628], ["Sc", 0.3794, 0.9199, 0.2655], ["Sc", 0.7717, 0.7229, 0.3895], ["O", 0.7173, 0.6761, 0.5587], ["O", 0.6597, 0.3792, 0.5335], ["Y", 0.9712, 0.8246, 0.5884], ["Sc", 0.637, 0.5339, 0.4926], ["O", 0.9682, 0.6182, 0.5443], ["Sc", 0.5771, 0.9581, 0.726], ["O", 0.4218, 0.3067, 0.8006], ["O", 0.4331, 0.0603, 0.7513], ["O", 0.576, 0.6445, 0.4358], ["Sc", 0.3577, 0.9348, 0.3911], ["Y", 0.5569, 0.7855, 0.3244], ["Sc", 0.7345, 0.0429, 0.4352], ["O", 0.3677, 0.7964, 0.7204], ["Sc", 0.0703, 0.3036, 0.4521], ["Sc", 0.9526, 0.1795, 0.5699], ["O", 0.1302, 0.0025, 0.6407], ["O", 0.6612, 0.6573, 0.3177], ["O", 0.5648, 0.9675, 0.6363], ["O", 0.6033, 0.9876, 0.2767], ["O", 0.5121, 0.141, 0.8713], ["O", 0.648, 0.7129, 0.8863], ["O", 0.1915, 0.7658, 0.6314], ["O", 0.5177, 0.3981, 0.9042], ["Sc", 0.5106, 0.28, 0.7298], ["Sc", 0.3903, 0.4882, 0.682], ["O", 0.0304, 0.5174, 0.7174], ["Sc", 0.7046, 0.2091, 0.6437], ["O", 0.7049, 0.2243, 0.4344], ["O", 0.0083, 0.1884, 0.7668], ["Y", 0.0304, 0.8846, 0.8237], ["Sc", 0.8854, 0.5898, 0.7378], ["Sc", 0.3891, 0.9619, 0.8339], ["O", 0.2241, 0.8002, 0.327], ["O", 0.3877, 0.0785, 0.4472], ["O", 0.1151, 0.0212, 0.7534], ["Sc", 0.0028, 0.0479, 0.3747], ["O", 0.9121, 0.6692, 0.2691], ["O", 0.3971, 0.3315, 0.3435], ["Y", 0.8576, 0.3979, 0.5045], ["O", 0.7319, 0.1785, 0.7291], ["O", 0.5935, 0.9694, 0.8137], ["O", 0.7802, 0.911, 0.3859], ["O", 0.5585, 0.6734, 0.7829], ["O", 0.4732, 0.3662, 0.4549], ["Sc", 0.0688, 0.8474, 0.2956], ["Y", 0.9663, 0.0398, 0.6931], ["O", 0.1611, 0.1909, 0.4258], ["O", 0.9372, 0.196, 0.3788], ["Sc", 0.3884, 0.4495, 0.4051], ["Y", 0.8643, 0.3383, 0.356], ["O", 0.8205, 0.4226, 0.6488], ["Sc", 0.9877, 0.1763, 0.8538], ["Sc", 0.6858, 0.7098, 0.7168], ["O", 0.2389, 0.9615, 0.2395], ["O", 0.9913, 0.8385, 0.3813], ["H", 0.5216, 0.3645, 0.1978], ["H", 0.3175, 0.6489, 0.2458], ["H", 0.6501, 0.0004, 0.2407], ["H", 0.0041, 0.557, 0.2816], ["H", 0.9674, 0.4269, 0.8517], ["H", 0.3532, 0.7172, 0.8794], ["H", 0.7597, 0.1102, 0.9206], ["H", 0.6976, 0.7358, 0.9216]]}, "structure_after_r2scan": {"lattice_angstrom": [[11.0, 0.0, 0.0], [-5.5, 9.526, 0.0], [0.0, 0.0, 23.645]], "sites_fractional": [["Mo", 0.1905, 0.7219, 0.0674], ["S", 0.8569, 0.3897, 0.001], ["S", 0.8576, 0.3885, 0.1335], ["Mo", 0.3576, 0.0549, 0.0669], ["S", 0.024, 0.7217, 0.0009], ["S", 0.0251, 0.7233, 0.1334], ["Mo", 0.1906, 0.2231, 0.0659], ["S", 0.8572, 0.8873, 0.0012], ["S", 0.8586, 0.8889, 0.1335], ["Mo", 0.3566, 0.5554, 0.0676], ["S", 0.0234, 0.2218, 0.0002], ["S", 0.0244, 0.2221, 0.1326], ["Mo", 0.5233, 0.887, 0.0683], ["S", 0.1907, 0.5556, 0.0009], ["S", 0.1891, 0.5545, 0.1333], ["Mo", 0.5235, 0.3879, 0.0677], ["S", 0.1919, 0.0562, 0.0002], ["S", 0.1913, 0.0585, 0.1322], ["Mo", 0.6907, 0.7215, 0.0677], ["S", 0.3595, 0.3907, 0.0008], ["S", 0.3538, 0.3876, 0.1327], ["Mo", 0.858, 0.0547, 0.067], ["S", 0.523, 0.7216, 0.0019], ["S", 0.5242, 0.7207, 0.1341], ["Mo", 0.6909, 0.2219, 0.0671], ["S", 0.3581, 0.8879, 0.0012], ["S", 0.3576, 0.8887, 0.1337], ["Mo", 0.858, 0.5559, 0.0677], ["S", 0.5244, 0.2232, 0.0013], ["S", 0.5237, 0.2183, 0.1327], ["Mo", 0.0248, 0.8888, 0.067], ["S", 0.6895, 0.5535, 0.0016], ["S", 0.6921, 0.556, 0.1339], ["Mo", 0.0235, 0.3885, 0.0668], ["S", 0.6881, 0.0522, 0.0026], ["S", 0.6924, 0.0556, 0.1334], ["Sc", 0.9457, 0.3018, 0.7292], ["O", 0.9448, 0.2146, 0.6548], ["O", 0.0885, 0.7419, 0.7704], ["Y", 0.2198, 0.9062, 0.7062], ["Y", 0.6908, 0.2055, 0.8232], ["O", 0.0016, 0.454, 0.4239], ["Sc", 0.2215, 0.2445, 0.7729], ["Sc", 0.2975, 0.1905, 0.6133], ["O", 0.5103, 0.3618, 0.2384], ["O", 0.4095, 0.0687, 0.3256], ["Y", 0.6406, 0.8234, 0.5798], ["O", 0.3148, 0.2541, 0.6961], ["Sc", 0.366, 0.2029, 0.8782], ["O", 0.5749, 0.479, 0.7046], ["O", 0.8985, 0.1187, 0.4866], ["O", 0.8494, 0.6834, 0.6709], ["Sc", 0.2684, 0.4491, 0.5583], ["O", 0.7142, 0.401, 0.783], ["O", 0.1635, 0.2147, 0.5536], ["O", 0.2292, 0.7385, 0.4368], ["O", 0.509, 0.8897, 0.3914], ["O", 0.0254, 0.4907, 0.3046], ["O", 0.2404, 0.5211, 0.6362], ["O", 0.5915, 0.9256, 0.5009], ["Y", 0.521, 0.2524, 0.3891], ["O", 0.2498, 0.4364, 0.7488], ["O", 0.0679, 0.9092, 0.5045], ["O", 0.534, 0.2295, 0.6458], ["O", 0.7529, 0.1865, 0.5617], ["O", 0.8662, 0.9558, 0.6021], ["O", 0.3432, 0.5936, 0.3669], ["O", 0.8894, 0.9654, 0.8531], ["O", 0.7935, 0.5797, 0.4436], ["O", 0.4129, 0.4115, 0.5996], ["Y", 0.0413, 0.5293, 0.62], ["Sc", 0.6978, 0.5164, 0.2778], ["Y", 0.3059, 0.1676, 0.2763], ["O", 0.7457, 0.9045, 0.7326], ["O", 0.6998, 0.3838, 0.3323], ["Y", 0.2082, 0.6043, 0.7733], ["O", 0.1803, 0.213, 0.8599], ["O", 0.8243, 0.191, 0.8911], ["O", 0.4053, 0.6776, 0.5543], ["O", 0.8149, 0.6947, 0.789], ["Y", 0.6617, 0.4708, 0.619], ["O", 0.2643, 0.4637, 0.4704], ["O", 0.5329, 0.6896, 0.6591], ["Y", 0.6016, 0.5114, 0.8311], ["Sc", 0.1689, 0.6007, 0.3681], ["O", 0.3495, 0.1031, 0.5535], ["Y", 0.5374, 0.1169, 0.5223], ["Y", 0.0234, 0.7223, 0.4611], ["O", 0.2325, 0.9741, 0.8642], ["O", 0.9935, 0.3777, 0.8201], ["O", 0.0409, 0.3813, 0.5444], ["O", 0.3021, 0.7292, 0.8534], ["Sc", 0.3649, 0.7416, 0.6365], ["Sc", 0.6908, 0.8451, 0.8228], ["O", 0.0849, 0.0396, 0.3041], ["Sc", 0.2275, 0.1074, 0.4911], ["O", 0.3723, 0.7169, 0.2564], ["Y", 0.419, 0.714, 0.4636], ["Sc", 0.3641, 0.9027, 0.2659], ["Sc", 0.7601, 0.712, 0.3909], ["O", 0.709, 0.6618, 0.5593], ["O", 0.6489, 0.3654, 0.533], ["Y", 0.9663, 0.8137, 0.5888], ["Sc", 0.6254, 0.5206, 0.4931], ["O", 0.963, 0.6107, 0.5441], ["Sc", 0.5702, 0.9465, 0.7269], ["O", 0.4187, 0.2961, 0.8009], ["O", 0.4304, 0.0495, 0.7528], ["O", 0.5639, 0.6297, 0.4363], ["Sc", 0.3478, 0.9219, 0.3913], ["Y", 0.5425, 0.7685, 0.3243], ["Sc", 0.7259, 0.0302, 0.4357], ["O", 0.3608, 0.7842, 0.7222], ["Sc", 0.0597, 0.2929, 0.4536], ["Sc", 0.9433, 0.164, 0.5699], ["O", 0.1238, 0.9912, 0.6414], ["O", 0.6514, 0.6455, 0.3189], ["O", 0.5582, 0.9527, 0.6374], ["O", 0.5854, 0.9655, 0.273], ["O", 0.5076, 0.127, 0.8722], ["O", 0.6485, 0.704, 0.8878], ["O", 0.1871, 0.7572, 0.6325], ["O", 0.513, 0.3843, 0.9054], ["Sc", 0.5038, 0.2687, 0.7286], ["Sc", 0.384, 0.4758, 0.6813], ["O", 0.0197, 0.5071, 0.716], ["Sc", 0.7001, 0.1948, 0.6429], ["O", 0.6959, 0.2119, 0.4354], ["O", 0.0035, 0.1766, 0.7666], ["Y", 0.0272, 0.8793, 0.8256], ["Sc", 0.8841, 0.5867, 0.7411], ["Sc", 0.3849, 0.9468, 0.8345], ["O", 0.2111, 0.788, 0.3278], ["O", 0.3786, 0.0664, 0.4467], ["O", 0.1119, 0.0116, 0.754], ["Sc", 0.9939, 0.0377, 0.3758], ["O", 0.9011, 0.6556, 0.2686], ["O", 0.3884, 0.3172, 0.3438], ["Y", 0.849, 0.3878, 0.5072], ["O", 0.7276, 0.1705, 0.7293], ["O", 0.5908, 0.9591, 0.8147], ["O", 0.7706, 0.8997, 0.3866], ["O", 0.5524, 0.6594, 0.7839], ["O", 0.4588, 0.35, 0.4559], ["Sc", 0.0566, 0.8344, 0.2965], ["Y", 0.9591, 0.0258, 0.6932], ["O", 0.1567, 0.1874, 0.425], ["O", 0.9262, 0.1838, 0.3795], ["Sc", 0.3722, 0.4305, 0.406], ["Y", 0.854, 0.3268, 0.3579], ["O", 0.8155, 0.4061, 0.6399], ["Sc", 0.9869, 0.1723, 0.8528], ["Sc", 0.678, 0.6968, 0.7167], ["O", 0.2264, 0.947, 0.2386], ["O", 0.9805, 0.8273, 0.3815], ["H", 0.5074, 0.3758, 0.1984], ["H", 0.289, 0.6259, 0.2543], ["H", 0.6397, 0.9896, 0.2386], ["H", 0.9925, 0.5454, 0.2832], ["H", 0.9709, 0.4193, 0.8513], ["H", 0.3633, 0.706, 0.8741], ["H", 0.7629, 0.1193, 0.9174], ["H", 0.7111, 0.7382, 0.9196]]}, "definitions": "The barrier for holes is the channel's valence edge less the insulator's, and that for electrons is the insulator's conduction edge less the channel's. By our own rule, the glass's valence edge passes over one filled level for every 20 anions, which in oxides usually puts it 0.2 to 0.7 eV under the highest, and with nitrogen can put it further. Its conduction edge passes over up to as many empty levels that are spread over fewer than ten atoms.", "run_times": ["r²SCAN and HSE06 on the channel in our DFT code, 2 runs (3 to 12 atoms): 8 to 30 s each on 16 vCPUs (AMD EPYC, Intel Xeon).", "melt, quench and vibrations of the glass with PET-MAD, 6 runs (100 atoms): 2,386 to 2,491 s each on 4 vCPUs (AMD EPYC).", "r²SCAN relaxation of the glass in our DFT code, 6 runs (100 atoms): 140 to 402 s each on 16 vCPUs (AMD EPYC, Intel Xeon).", "levels of the glass in our DFT code, once with HSE06 and twice with dielectric-dependent PBE0, 6 runs (100 atoms): 221 to 456 s each on 16 vCPUs (AMD EPYC, Intel Xeon).", "melt and quench of the film with PET-MAD, 16 runs (127 atoms): 1,159 to 7,554 s each on 4 vCPUs (AMD EPYC, Intel Xeon).", "relaxation of the sheet on the film with PET-MAD and D3, 16 runs (163 atoms): 347 to 991 s each on 4 vCPUs (AMD EPYC, Intel Xeon).", "r²SCAN+rVV10 relaxation of the stack in our DFT code, 16 runs (163 atoms): 68 to 150 s each on 16 vCPUs (AMD EPYC, Intel Xeon)."]}